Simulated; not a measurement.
{"formula": "Sc2Ti2SbAs", "space_group": "I4mm", "property": "surface energy and work function", "of": {"face": "(1 0 3)", "terminations": ["Ti, with Sb at 0.25 Å beneath it as cut", "As, with ScTi at 1.19 Å beneath it as cut"]}, "method": {"name": "r²SCAN on a slab", "program": "dft", "known_error": "In our r²SCAN tests on four faces of Fe and Ni, work functions were 0.25 to 1.0 eV too low, and Fe's mean surface energy matched measurement; other magnets' are untested."}, "notes": ["The surface stress is rough: in our test on one face of a metal, it went from 0.8 to 1.9 N/m with the mesh and the thickness.", "The moments are sizes, for each element's outermost atoms, however deep those lie. Each is within a sphere whose radius is about 0.4 of its atom's shortest bond, so a change in that bond at the face changes the value by that alone.", "The slab's two sides differ, so its energy and stress are their means, and any pair of numbers is in the order of the terminations.", "The slab is bare and stoichiometric. A learned potential (PET-OMat) chose its cut and starting positions, from which r²SCAN relaxed it, with its middle held. A reconstruction may have been missed, and no other thickness was tried.", "The values leave out spin–orbit coupling.", "The remaining notes are on the crystal's structure and ground state.", "r²SCAN can give a metal moments that are too large, or that the real one lacks, and can choose the wrong order."], "caution": "Some of these results are doubtful; see the notes after them.", "structure": {"cell": {"a": 3.936, "c": 15.083}, "sites": [["Sc", "2a", 0, 0, 0], ["Sc", "2a", 0, 0, 0.3526], ["Ti", "4b", 0, 0.5, 0.1659], ["Sb", "2a", 0, 0, 0.8053], ["As", "2a", 0, 0, 0.5385]], "relaxed_in": "r²SCAN", "starting_structure": "a calculated one from the Open Quantum Materials Database", "slab": {"atoms": 48, "thickness_A": 12.4, "surface_cell": {"a": 7.87, "b": 9.78, "gamma": 78.4}}}, "values": {"mean_surface_energy_J_per_m2": 1.51, "work_function_eV": [3.67, 3.93], "mean_tensile_surface_stress_averaged_over_directions_N_per_m": 0.7, "outer_atoms_move_out_from_slab_middle_A": [{"Ti": -0.15}, {"As": -0.21}], "moment_within_spheres_of_topmost_atoms_μB": [{"Ti": 1.41}, {"Ti": 0.98}], "their_moment_within_spheres_in_the_crystal_μB": [{"Ti": 0.7}, {"Ti": 0.7}]}, "ground_state": {"method": "r²SCAN", "program": "dft", "energy_above_hull_meV_per_atom": 33, "magnetic_order": "antiferromagnetic"}, "notes_on_the_results": {"notes": ["Those differ slightly, which adds to the error of any difference between the runs, and can by itself fail a check.", "The slab was started in the crystal's magnetic order, and no other was tried, but the spins of some Ti atoms near a face turned over.", "The cut breaks 10.6 Sc–Ti (3.16 to 3.46 Å), 8.0 Sc–As (2.80 to 2.84 Å), 8.0 Sc–Sb (2.87 to 2.94 Å), 5.3 Sc–Sc (3.56 Å), 5.3 Ti–Ti (2.74 to 2.83 Å), 2.7 Ti–As (2.75 Å) and 2.7 Ti–Sb (2.88 Å) bonds per nm², for the two new faces together.", "Another cut of this face, which the learned potential puts about as low or lower, wasn't calculated to the end or failed a check.", "The remaining notes are on the crystal's structure and ground state.", "In its magnetic order, a distortion shifts atoms by up to 0.03 Å, which is averaged out in the structure that is given."]}, "run_times": {"this_property": ["The learned potential PET-OMat, first guess at the structure, which DFT may not use (24 atoms): 11 s on 4 vCPUs (AMD EPYC).", "The learned potential PET-OMat, screening and relaxations of candidate slabs, 3 runs (at most 96 atoms): from 75 s (1 face) to 3.4 min (10 faces) on 16 vCPUs, summing to 6.9 min.", "r²SCAN relaxation in a fixed cell, 2 runs (48 atoms, 25 k-points, spin-polarised, cell with vacuum): 2.7 min (4 steps) and 12 min (7 steps) on 16 vCPUs.", "r²SCAN single point, 7 runs (spin-polarised): from 4.2 min (48 atoms, 49 k-points, cell with vacuum) to 14 min (48 atoms, 42 k-points, cell with vacuum) on 16 vCPUs, summing to 56 min.", "r²SCAN relaxation in a fixed cell (48 atoms, 25 k-points, spin-polarised, cell with vacuum, 10 steps): 2.3 h on 16 vCPUs (Intel Xeon).", "r²SCAN relaxation in a fixed cell (48 atoms, 20 k-points, spin-polarised, cell with vacuum, 6 steps): 3.8 h on 32 vCPUs (Intel Xeon).", "r²SCAN relaxation in a fixed cell, with its SCF unconverged (48 atoms, 20 k-points, spin-polarised, cell with vacuum, 3 steps): 1.9 h on 16 vCPUs (Intel Xeon).", "r²SCAN relaxation in a fixed cell, unfinished (96 atoms, 10 k-points, spin-polarised, cell with vacuum): 5.0 h on 32 vCPUs (Intel Xeon).", "Together these used 369 vCPU-hours.", "These runs were for 5 cuts of its faces together."]}}